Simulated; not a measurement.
{"layers_of": "cymene", "formula": "C10H14", "series": "Only the coverage changes.", "abbreviations": {"cymene": "p-cymene, C10H14"}, "face": "Ru(10-11)", "about": "Part of a network of reactions for the thermal atomic layer deposition of Ru on itself. The slab was cut from the crystal at rev-vdW-DF2's lattice (a = 2.711, c = 4.276 Å), and is 6.5 Å thick, with its lowest 50% of atoms held. In rev-vdW-DF2 its surface energy is 10% above that of the lowest face that was tried, (0001). In rev-vdW-DF2's tests of this slab with Cl, CO and an adatom, a finer k-mesh than the energies' moved an energy of adsorption by up to 0.02 eV (1.0%), a wider cell (where the site was the same) by 0.008 eV (0.4%), and more held layers by 0.09 eV (4.8%), where the percentages are of those energies' mean size.", "method": "Plane-wave PAW DFT in our DFT code. rev-vdW-DF2 made the structures and vibrations, from starts that learned potentials proposed, and r²SCAN+rVV10, optB88-vdW and RPBE are single points on those structures. optB88-vdW is close kin to rev-vdW-DF2, so their agreement shows little. RPBE has no dispersion, so it binds large fragments too weakly, to the slab and to each other. A star marks what is adsorbed. Energies are electronic, with no zero-point energy unless they say so. PET-MAD ran with D3 dispersion. The slab is Ru96, with its lowest 48 atoms held, in a cell of 1.59 nm² by 27.5 Å, with a dipole correction. Its k-mesh is 2×2 shifted for structures and 2×2 shifted for energies, which are extrapolated from a Gaussian smearing of 0.2 eV. Each energy had a search for lower electronic states. rev-vdW-DF2's also tested for a magnet, and the other methods have spin only where it found one. Each layer is the lowest that was found with every copy whole and touching the slab, and with no atom of the slab over about 1.8 Å from its site. It has to repeat with the cell, so an order that doesn't fit is missed. Copies may not come within bonding distance, of about 1.25 single bonds, except by metal, Si or B atoms, or as bare P. Nothing here tests a layer against breaking up, or against a compound of the film. The cell holds only a few copies, and some counts can't pack evenly in it. So where the binding jumps, and by how much, depends on the cell as well as on the ligand. ", "known_errors": ["Against 9 binding energies of H, O and small molecules on Ru, Rh and Ir, derived from measurements, the mean absolute error was 0.33 eV (29% of the mean size) in rev-vdW-DF2, 0.49 (43%) in r²SCAN+rVV10, 0.33 (29%) in optB88-vdW and 0.29 (25%) in RPBE. In rev-vdW-DF2, all of them were too strong. RPBE's error is mostly that of NH₃ and two alkanes, which it binds too weakly or not at all. In rev-vdW-DF2, 7 differences between them of over 0.2 eV (0.61 on average) were 25% off, and 100% had the right sign. So rev-vdW-DF2 missed our pass mark (0.2 eV and 25%, with differences under 50% off and 85% right in sign). Trends between faces are barely tested. No measured case had a halogen, a precursor or a large ligand, or was on Mo or a compound.", "Against the 7 densest layers seen in vacuum on Ru and Rh, the mean absolute error was 0.10 of a layer (17% of the mean size) in rev-vdW-DF2, 0.14 (23%) in r²SCAN+rVV10, 0.10 (17%) in optB88-vdW and 0.08 (14%) in RPBE. Ours end where one more molecule binds by under 30 kT, partly at assumed temperatures, and Cl's and Br's were 56% and 31% too dense in rev-vdW-DF2, though slow sticking may limit the measured ones. Against 2 measured falls of binding with coverage on Ru, the mean absolute error was 0.18 eV (41% of the mean size) in rev-vdW-DF2, 0.15 (34%) in r²SCAN+rVV10, 0.18 (40%) in optB88-vdW and 0.07 (16%) in RPBE. So rev-vdW-DF2 met our pass mark (20% in the layers, and 0.2 eV and 50% in the falls). No measured case was of a large ligand, or on Mo or a compound.", "For 42 random fragments and faces, a search twice as long from another seed differed by 0.010 eV a copy on average over 216 counts (4% of their mean change with coverage), and 0.24 at worst, where no atom of the slab had moved by over 0.8 Å. Where one had, it was 0.037 eV a copy on average over 69 counts (11% of their mean change with coverage), and 0.23 at worst.", "In 54 random cases with no spin in the narrower cells, VASP's r²SCAN+rVV10 gave the changes in a copy's mean energy with coverage within 0.011 eV of this program's on average (2.4% of their mean size), and 0.05 eV at worst."], "search": "At each count the learned potential PET-MAD began 48 to 96 relaxations, of ordered and random arrangements and of changes to the lowest. Another learned potential also ranked the lowest, with short anneals. DFT relaxed up to 5 of each count, and a lower one may exist.", "reaction": "cymene(g) → cymene*", "how_to_read": "A further copy's energy is the mean for those added since the row before. Structures have z from the clean slab's highest atom, and leave out H. Distances between copies leave out H.", "clean_face_in_rev-vdW-DF2": {"sides_Å": [[12.7, 0.0], [-2.29, 12.49]], "repeats_of_its_smallest_cell": 12, "work_function_eV": 5.2, "highest_atoms_Å": "Ru 9.62 9.63 -2.27; Ru 3.27 9.63 -2.27; Ru 7.88 7.54 -2.27; Ru 1.53 7.54 -2.27; Ru 6.15 5.46 -2.27; Ru 10.76 3.38 -2.27; Ru -0.20 5.46 -2.27; Ru 4.41 3.38 -2.27; Ru 9.03 1.30 -2.27; Ru 2.68 1.30 -2.27; Ru 5.00 11.71 -2.27; Ru -1.34 11.71 -2.27; Ru 10.48 7.14 -1.95; Ru 4.13 7.14 -1.95; Ru 8.74 5.06 -1.95; Ru 2.39 5.06 -1.95; Ru 7.01 2.98 -1.95; Ru 11.62 0.90 -1.95; Ru 0.66 2.98 -1.95; Ru 5.27 0.90 -1.95; Ru 7.60 11.31 -1.95; Ru 1.25 11.31 -1.95; Ru 5.87 9.23 -1.95; Ru -0.48 9.23 -1.95; Ru 7.91 9.29 -0.28; Ru 1.56 9.29 -0.28; Ru 6.17 7.21 -0.28; Ru -0.18 7.21 -0.28; Ru 4.44 5.12 -0.28; Ru 9.05 3.04 -0.28; Ru 10.79 5.12 -0.28; Ru 2.70 3.04 -0.28; Ru 7.32 0.96 -0.28; Ru 0.97 0.96 -0.28; Ru 3.29 11.37 -0.28; Ru 9.64 11.37 -0.28; Ru 10.48 8.91 0.00; Ru 4.13 8.91 0.00; Ru 8.74 6.83 0.00; Ru 2.39 6.83 0.00; Ru 7.01 4.74 0.00; Ru 11.62 2.66 0.00; Ru 0.66 4.74 0.00; Ru 5.27 2.66 0.00; Ru 9.89 0.58 0.00; Ru 3.54 0.58 0.00; Ru 5.86 10.99 0.00; Ru -0.49 10.99 0.00"}, "layers": [{"copies": 1, "per_nm²": 0.6, "each_further_copy_eV": {"rev-vdW-DF2": -2.98, "r²SCAN+rVV10": -3.46, "optB88-vdW": -2.82, "RPBE": -0.57, "range": "2.89 eV, 118% of their mean size (0.64 eV without RPBE)", "signs": "agree"}, "in_rev-vdW-DF2": {"copies_by_their_bonds": {"C to 1 Ru (×6)": 1}, "bonds_to_the_slab_Å": {"C–Ru": "2.16 to 2.39"}, "mean_bader_charge_e": -0.34, "work_function_eV": 4.28, "largest_move_of_a_slab_atom_Å": 0.16, "structure_Å": "C 14.63 5.88 2.83; C 13.53 5.04 2.25; C 13.66 3.63 2.08; C 12.49 2.76 2.14; C 11.16 3.31 2.15; C 10.02 2.66 2.91; C 10.11 1.15 3.04; C 9.90 3.28 4.32; C 11.04 4.77 1.90; C 12.23 5.59 1.98"}}, {"copies": 2, "per_nm²": 1.3, "each_further_copy_eV": {"rev-vdW-DF2": -2.52, "r²SCAN+rVV10": -2.92, "optB88-vdW": -2.37, "RPBE": 0.01, "range": "2.93 eV, 150% of their mean size (0.55 eV without RPBE)", "signs": "too near zero to tell"}, "mean_of_all_copies_eV": {"rev-vdW-DF2": -2.75, "r²SCAN+rVV10": -3.19, "optB88-vdW": -2.59, "RPBE": -0.28}, "in_rev-vdW-DF2": {"copies_by_their_bonds": {"C to 1 Ru (×5); C to 2 Ru": 1, "C to 1 Ru (×4); C to 2 Ru (×2)": 1}, "bonds_to_the_slab_Å": {"C–Ru": "2.15 to 2.53"}, "to_the_nearest_other_copy_Å": "3.63", "mean_bader_charge_e": -0.54, "work_function_eV": 3.81, "largest_move_of_a_slab_atom_Å": 0.13, "structure_Å": "C 10.77 11.49 2.72; C 9.51 11.28 1.91; C 8.50 12.34 1.99; C 7.09 12.02 2.08; C 6.60 10.64 2.14; C 5.53 10.41 3.21; C 4.76 9.10 3.07; C 6.18 10.48 4.60; C 7.61 9.59 1.94; C 9.01 9.91 1.80; C 5.34 4.22 2.76; C 4.11 4.50 1.93; C 3.60 5.86 1.94; C 2.19 6.17 2.10; C 1.20 5.08 2.16; C 0.05 5.21 3.16; C -0.65 6.57 3.15; C 0.57 4.90 4.58; C 1.69 3.74 1.93; C 3.11 3.41 1.87"}}, {"copies": 3, "per_nm²": 1.9, "each_further_copy_eV": {"rev-vdW-DF2": -2.37, "r²SCAN+rVV10": -2.81, "optB88-vdW": -2.31, "RPBE": 0.61, "range": "3.42 eV, 169% of their mean size (0.50 eV without RPBE)", "signs": "differ, but only by RPBE's"}, "mean_of_all_copies_eV": {"rev-vdW-DF2": -2.62, "r²SCAN+rVV10": -3.06, "optB88-vdW": -2.5, "RPBE": 0.02}, "in_rev-vdW-DF2": {"copies_by_their_bonds": {"C to 1 Ru (×4); C to 2 Ru (×2)": 2, "C to 1 Ru (×6)": 1}, "bonds_to_the_slab_Å": {"C–Ru": "2.13 to 2.44"}, "to_the_nearest_other_copy_Å": "3.50 to 3.56", "mean_bader_charge_e": -0.55, "work_function_eV": 3.49, "largest_move_of_a_slab_atom_Å": 0.2, "structure_Å": "C 10.11 7.65 2.94; C 9.16 6.72 2.24; C 9.53 5.42 1.72; C 8.58 4.30 1.76; C 7.25 4.50 2.31; C 6.59 3.46 3.20; C 5.15 3.82 3.56; C 7.43 3.28 4.48; C 6.79 5.86 2.18; C 7.75 6.97 2.17; C 0.10 5.14 3.20; C 0.41 4.07 2.16; C 1.82 3.82 1.90; C 2.35 2.46 1.83; C 1.46 1.29 1.93; C 1.98 0.27 2.95; C 1.79 0.86 4.37; C 1.39 -1.14 2.90; C 0.02 1.58 1.93; C -0.50 2.92 2.10; C 6.40 12.57 2.89; C 5.55 11.55 2.17; C 5.96 10.18 2.15; C 4.98 9.11 2.16; C 3.57 9.39 2.20; C 2.64 8.56 3.08; C 2.48 9.24 4.45; C 3.11 7.12 3.29; C 3.16 10.78 1.96; C 4.13 11.84 1.98"}}, {"copies": 4, "per_nm²": 2.5, "each_further_copy_eV": {"rev-vdW-DF2": 0.57, "r²SCAN+rVV10": 0.37, "optB88-vdW": 0.9, "RPBE": 4.51, "range": "4.14 eV, 261% of their mean size (0.53 eV without RPBE)", "signs": "agree"}, "mean_of_all_copies_eV": {"rev-vdW-DF2": -1.82, "r²SCAN+rVV10": -2.2, "optB88-vdW": -1.65, "RPBE": 1.14}, "in_rev-vdW-DF2": {"copies_by_their_bonds": {"C to 1 Ru (×4); C to 2 Ru (×2)": 4}, "bonds_to_the_slab_Å": {"C–Ru": "2.13 to 2.41"}, "to_the_nearest_other_copy_Å": "3.35", "mean_bader_charge_e": -0.74, "work_function_eV": 3.33, "largest_move_of_a_slab_atom_Å": 0.19, "structure_Å": "C 2.17 6.72 3.25; C 1.56 7.38 2.02; C 0.11 7.17 1.84; C -0.84 8.28 1.76; C -0.38 9.66 2.06; C -0.77 10.24 3.44; C -2.23 10.64 3.67; C -0.30 9.29 4.56; C 1.03 9.88 1.77; C 1.99 8.75 1.74; C 8.81 7.07 3.25; C 8.05 7.55 2.02; C 6.77 6.88 1.74; C 5.50 7.62 1.77; C 5.46 9.04 2.06; C 4.82 9.33 3.44; C 5.83 9.04 4.56; C 4.16 10.69 3.66; C 6.73 9.75 1.76; C 8.00 9.01 1.84; C 3.60 0.82 3.25; C 2.84 1.31 2.02; C 2.79 2.77 1.83; C 1.52 3.50 1.76; C 0.26 2.80 2.06; C -0.39 3.08 3.44; C -1.05 4.44 3.66; C 0.63 2.80 4.56; C 0.29 1.37 1.77; C 1.57 0.63 1.74; C 9.66 0.47 3.25; C 9.05 1.13 2.02; C 9.48 2.51 1.74; C 8.52 3.63 1.77; C 7.12 3.41 2.06; C 6.72 3.99 3.44; C 5.26 4.40 3.66; C 7.19 3.04 4.56; C 6.65 2.03 1.76; C 7.60 0.92 1.84"}}, {"copies": 5, "per_nm²": 3.2, "each_further_copy_eV": {"rev-vdW-DF2": 5.95, "r²SCAN+rVV10": 5.85, "optB88-vdW": 5.77, "RPBE": 9.18, "range": "3.41 eV, 51% of their mean size (0.18 eV without RPBE)", "signs": "agree"}, "mean_of_all_copies_eV": {"rev-vdW-DF2": -0.27, "r²SCAN+rVV10": -0.59, "optB88-vdW": -0.17, "RPBE": 2.75}, "in_rev-vdW-DF2": {"copies_by_their_bonds": {"C to 1 Ru (×3); C to 2 Ru": 1, "C to 1 Ru (×5)": 1, "C to 1 Ru (×4); C to 2 Ru (×2)": 1, "C to 1 Ru (×2); C to 2 Ru (×2); H to 1 Ru": 1, "C to 1 Ru; C to 2 Ru (×2); H to 1 Ru": 1}, "bonds_to_the_slab_Å": {"C–Ru": "2.06 to 2.54", "H–Ru": "1.77 to 1.88"}, "to_the_nearest_other_copy_Å": "2.87 to 3.04", "mean_bader_charge_e": -0.62, "work_function_eV": 3.38, "largest_move_of_a_slab_atom_Å": 0.19, "structure_Å": "C -0.45 0.07 2.21; C 0.28 1.33 1.80; C 1.73 1.38 1.70; C 2.46 2.62 2.00; C 1.78 3.48 2.96; C 2.60 4.28 3.94; C 3.25 5.46 3.21; C 1.87 4.72 5.20; C 0.42 3.45 3.02; C -0.38 2.57 2.20; C 7.82 7.37 3.54; C 7.48 7.71 2.08; C 6.16 7.16 1.70; C 5.00 8.02 2.02; C 5.21 9.36 2.46; C 4.50 9.88 3.73; C 3.92 8.74 4.59; C 5.44 10.67 4.65; C 6.44 10.01 2.03; C 7.63 9.15 1.78; C 9.57 0.84 3.40; C 8.98 1.29 2.06; C 9.05 2.74 1.82; C 7.86 3.60 1.80; C 6.57 2.98 2.06; C 5.95 3.16 3.47; C 6.09 4.52 4.15; C 6.60 2.19 4.48; C 6.49 1.59 1.62; C 7.67 0.71 1.74; C 10.51 5.29 2.95; C 11.05 5.99 1.70; C 12.52 6.32 1.79; C 12.73 7.13 2.99; C 11.80 8.04 3.41; C 11.95 8.75 4.76; C 10.64 9.30 5.33; C 12.63 7.88 5.82; C 10.69 8.31 2.53; C 10.31 7.28 1.59; C 1.80 9.27 2.30; C 1.15 10.49 1.64; C -0.15 10.77 2.27; C -0.19 11.57 3.42; C 0.94 12.25 3.88; C 0.99 12.93 5.24; C 1.76 12.06 6.24; C -0.39 13.30 5.79; C 2.03 12.32 3.03; C 2.06 11.68 1.72"}}, {"copies": 6, "per_nm²": 3.8, "each_further_copy_eV": {"rev-vdW-DF2": 7.26, "r²SCAN+rVV10": 7.19, "optB88-vdW": 7.24, "RPBE": 10.39, "range": "3.20 eV, 40% of their mean size (0.07 eV without RPBE)", "signs": "agree"}, "mean_of_all_copies_eV": {"rev-vdW-DF2": 0.98, "r²SCAN+rVV10": 0.7, "optB88-vdW": 1.07, "RPBE": 4.02}, "in_rev-vdW-DF2": {"copies_by_their_bonds": {"C to 1 Ru (×3); C to 2 Ru": 1, "C to 1 Ru (×3); H to 1 Ru (×2)": 1, "C to 1 Ru (×3); H to 1 Ru": 1, "C to 1 Ru (×2); C to 2 Ru (×2); H to 1 Ru (×2)": 1, "C to 1 Ru (×4); C to 2 Ru; C to 3 Ru; H to 1 Ru": 1, "C to 1 Ru (×2); C to 2 Ru; H to 1 Ru (×2)": 1}, "bonds_to_the_slab_Å": {"C–Ru": "2.09 to 2.42", "H–Ru": "1.80 to 1.94"}, "to_the_nearest_other_copy_Å": "2.81 to 3.00", "mean_bader_charge_e": -0.59, "work_function_eV": 3.3, "largest_move_of_a_slab_atom_Å": 0.39, "structure_Å": "C 1.92 9.10 3.34; C 1.27 9.33 1.94; C 0.28 8.28 1.61; C -1.08 8.55 2.14; C -1.10 9.46 3.30; C -1.82 9.18 4.61; C -1.85 7.71 5.06; C -1.27 10.01 5.77; C -0.34 10.56 3.14; C 0.56 10.67 1.98; C 7.47 1.25 2.90; C 6.64 0.70 1.73; C 6.36 -0.78 1.80; C 5.81 -1.10 3.11; C 5.05 -0.18 3.82; C 4.58 -0.43 5.25; C 5.46 -1.42 6.02; C 4.48 0.87 6.07; C 4.67 1.01 3.13; C 5.30 1.37 1.92; C 2.27 2.82 1.98; C 1.24 1.70 1.99; C 1.64 0.90 3.15; C 1.05 1.02 4.37; C -0.15 1.77 4.53; C -0.84 1.93 5.87; C -1.69 0.69 6.20; C 0.14 2.23 7.01; C -0.73 2.29 3.39; C -0.07 2.32 2.11; C 5.60 7.36 2.99; C 5.14 6.78 1.66; C 5.06 5.27 1.63; C 4.24 4.72 2.70; C 3.19 5.45 3.16; C 2.77 5.37 4.64; C 1.33 5.71 5.00; C 3.11 4.05 5.33; C 2.75 6.55 2.32; C 3.75 7.30 1.55; C 11.90 5.40 2.75; C 10.72 5.30 1.81; C 10.26 3.97 1.48; C 8.94 3.50 1.83; C 8.00 4.44 2.38; C 7.80 4.49 3.96; C 6.52 4.09 4.68; C 9.00 3.83 4.66; C 8.26 5.82 1.93; C 9.63 6.26 1.91; C 9.60 11.73 2.58; C 8.69 10.98 1.62; C 7.30 11.52 1.78; C 6.77 11.13 3.08; C 7.20 10.00 3.77; C 6.77 9.87 5.24; C 5.75 8.80 5.61; C 7.96 9.70 6.19; C 8.04 9.11 3.07; C 8.65 9.51 1.84"}}], "denser_layers": "The search stopped once further copies bound over 3.5 eV more weakly than a lone one on PET-MAD. Beyond 3 in the cell further copies are unbound against cymene(g) in every method, so those rows are forced packings. A real layer may saturate well before that.", "lower_structures": ["In rev-vdW-DF2, with 5 in the cell, a start in which a copy rose out of contact with the slab ended 3.46 eV a cell lower, so that layer is at best metastable.", "In rev-vdW-DF2, with 6 in the cell, a start in which a copy broke up ended 9.83 eV a cell lower, so that layer is at best metastable."], "whether_the_methods_agree_on_further_copies": {"margin_eV": 0.05, "on_each_member's_sign": {"agree": 4, "disagree": 1, "too_close_to_tell": 1}, "on_each_pair's_order": {"agree": 15, "disagree": 0}}, "run_times": ["a search for a fragment's layers with the learned potential PET-MAD (240 atoms): 4,981 s on 16 vCPUs (Intel Xeon).", "anneals by molecular dynamics, and relaxations with a learned potential, and not DFT, 6 runs (120 to 240 atoms): 112 to 190 s each on one shared H100.", "relaxations with a learned potential, and not DFT, 6 runs (120 to 240 atoms): 2 to 13 s each on one shared H100.", "rev-vdW-DF2 relaxation of a slab in our DFT code, 27 runs (96 to 240 atoms): 107 to 4,176 s each on 16 vCPUs (AMD EPYC, Intel Xeon).", "rev-vdW-DF2 single point on a slab in our DFT code, with a search for lower electronic states, 8 runs (96 to 240 atoms): 41 to 2,867 s each on 16 vCPUs (AMD EPYC, Intel Xeon).", "r²SCAN+rVV10 single point on a slab in our DFT code, with a search for lower electronic states, 7 runs (96 to 240 atoms): 284 to 683 s each on 16 vCPUs (AMD EPYC, Intel Xeon).", "optB88-vdW single point on a slab in our DFT code, with a search for lower electronic states, 7 runs (96 to 240 atoms): 58 to 189 s each on 16 vCPUs (AMD EPYC, Intel Xeon).", "RPBE single point on a slab in our DFT code, with a search for lower electronic states, 7 runs (96 to 240 atoms): 48 to 104 s each on 16 vCPUs (AMD EPYC, Intel Xeon)."]}